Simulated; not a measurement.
{"formula": "Pt7Ag6", "space_group": "R-3m", "property": "electric field gradients and quadrupole couplings", "method": {"name": "r²SCAN", "program": "dft", "known_error": "These runs use's own PAW data, which differ from the ground state's."}, "notes": ["The gradients are for atoms at rest. Vzz is the tensor's principal value of largest size. A site's number counts its element's sites in the structure's order.", "Spin–orbit coupling is left out, which can move the gradients at and beside Pt. In our tests it moved some heavy elements' by next to nothing, and Bi's in Bi₂Se₃ by over half."], "caution": "Some of these results are doubtful; see the notes after them.", "values": {"sites": {"Pt1": {"Vzz_1e21_V_per_m2": -8.29, "asymmetry": 0.0, "Vzz_axis": "along c"}, "Pt2": {"Vzz_1e21_V_per_m2": -9.03, "asymmetry": 0.03, "Vzz_axis": "at 30° to its shortest bond (to Pt)"}, "Ag1": {"Vzz_1e21_V_per_m2": -8.98, "asymmetry": 0.0}, "Ag2": {"Vzz_1e21_V_per_m2": -2.02, "asymmetry": 0.0}, "Ag3": {"Vzz_1e21_V_per_m2": 5.88, "asymmetry": 0.0}}}, "structure": {"cell": {"a": 5.299, "c": 27.368}, "sites": [["Pt", "3a", 0, 0, 0], ["Pt", "18h", 0.1649, 0.8351, 0.7448], ["Ag", "6c", 0, 0, 0.1666], ["Ag", "6c", 0, 0, 0.3474], ["Ag", "6c", 0, 0, 0.45]], "relaxed_in": "r²SCAN", "starting_structure": "a calculated one from the Alexandria database"}, "ground_state": {"method": "r²SCAN", "program": "dft", "energy_above_hull_meV_per_atom": 66, "magnetic_order": "none"}, "notes_on_the_results": {"notes": ["At Pt2, a coarser mesh of k-points changes the gradient by 12%.", "By Löwdin's projections in the DFT code, Pt1's d orbitals hold 8.98 electrons, and dxy + dx²−y² − (dxz + dyz)/2 − dz² is +0.29, with z along the axis of Vzz; Pt2's d orbitals hold 9.08 electrons, and dxy + dx²−y² − (dxz + dyz)/2 − dz² is +0.23, with z along the axis of Vzz. These counts move charge from anions to cations, so they compare only between sites with like neighbours, and to about 0.03 electron. A positive imbalance makes Vzz more positive, but uneven p orbitals, which aren't counted, often outweigh it.", "The gradient at Pt1 and Pt2 is what is left of large parts that cancel.", "At Ag1, Ag2 and Ag3, a coarser mesh of k-points may change the gradient by up to a quarter, or by 0.04 × 10²¹ V/m² where it is small.", "We haven't compared a gradient at Pt1 and Pt2 with measurement, so the known error doesn't cover it."]}, "run_times": {"this_property": ["r²SCAN single point with electric field gradients (13 atoms, 864 k-points): 2.3 min on 4 vCPUs (Intel Xeon).", "r²SCAN single point with electric field gradients on a coarser k-mesh as a check (13 atoms, 500 k-points): 74 s on 4 vCPUs (Intel Xeon).", "r²SCAN single point (13 atoms, 500 k-points): 59 s on 4 vCPUs (Intel Xeon).", "Together these used 18 vCPU-minutes."]}}